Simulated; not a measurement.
{"formula": "SrIr2Sb2", "space_group": "C2/m", "property": "optical response and colour of a metal", "method": {"name": "r²SCAN", "program": "dft", "known_error": "In our tests on 21 metals, its reflectance near 633 nm missed the measured one by 4 percentage points in the median, but by 19 to 28 in copper, TiN and AuAl₂, and in an earlier test by 38 in VN."}, "notes": ["The spectrum is that of independent particles, without local fields or spin–orbit coupling. The free electrons' damping isn't calculated, but taken as 0.1 eV. The transitions between bands are smeared by 0.1 eV, and their lifetimes, which would smooth peaks and dips, are left out.", "A reflectance is a flat surface's at normal incidence, and the colour is that of its mirror reflection in daylight. They and ε are means over polarisations. The film is free-standing and has that mean ε, and the sunlight is AM1.5G. The sphere is far smaller than the wavelength, and a value for a range is a mean over photon energy.", "The lowest plasmon is taken as the first energy at which ε₁ rises through zero with an ε₂ under 2, or under 5 if that zero is sharp. The strongest peak of energy loss can lie far higher. Over 8 eV ε₁ often grazes zero, so the plasmon can be many eV wide, and another zero could have counted. Its energy hasn't been tested against measurement."], "caution": "The crystal's structure or ground state is in some doubt; see the notes after the results.", "structure": {"cell": {"a": 5.974, "b": 7.286, "c": 5.98, "beta": 116}, "sites": [["Sr", "2a", 0, 0, 0], ["Ir", "4h", 0, 0.2166, 0.5], ["Sb", "4i", 0.3841, 0, 0.702]], "relaxed_in": "r²SCAN", "starting_structure": "a calculated one from the Alexandria database"}, "values": {"unscreened_plasma_energy_of_free_electrons_eV": 3.77, "least_unscreened_plasma_energy_over_polarisations_eV": 3.07, "polarisation_of_plasmon_and_onset": "in the direction in which the crystal conducts best", "lowest_plasmon_eV": 15.74, "interband_onset_eV": null, "reflectance_percent": {"450 nm": 41, "550 nm": 45, "633 nm": 42, "650 nm": 42}, "permittivity_at_633_nm": {"ε1": 7.6, "ε2": 15}, "interband_ε2": {"0.5 eV": 22, "0.75 eV": 19, "1 eV": 16, "1.25 eV": 13, "1.5 eV": 12, "2 eV": 16, "3 eV": 11, "5 eV": 7.0}, "colour_CIELAB": {"L*": 73, "a*": -4, "b*": 4, "C*": 5}, "sunlight_absorbed_by_an_opaque_piece_percent": 54, "daylight_through_a_10_nm_film_percent": 29, "width_of_hyperbolic_range_eV": 0.0, "absorption_of_a_small_sphere_in_water_um2_per_um3": {"400 to 700 nm": 16, "700 to 1350 nm": 8.0}, "mean_interband_ε2_from_800_to_2500_nm": 16}, "ground_state": {"method": "r²SCAN", "program": "dft", "energy_above_hull_meV_per_atom": 67, "magnetic_order": "none"}, "notes_on_the_results": {"notes": ["The free electrons' plasma energy is 3.77 eV (4.1 along b, 4.0 at 12° from c and 3.1 at 14° from a). The plasmon is given for light polarised in the direction in which the crystal conducts best. That polarisation's ε₁ first rises through zero at 1.19 eV, but with an ε₂ of 22 that is too damped to count as a plasmon. The lowest zero that is sharp, or has little loss, is the plasmon at 15.74 eV.", "Up to 8 eV, the mean ε₂ of the transitions between bands has local peaks of 23 at 0.4 eV and 16 at 2.1 eV. For light polarised in the direction in which the crystal conducts best, the ε₂ of the transitions between bands is already over 1 at 0.3 eV, the lowest energy that is looked at, so no onset is given. A clear window, in which it stays under 1 just above the plasmon, is looked for only where the plasmon lies under 5 eV.", "At 633 nm, by axis, ε is 3.3 + 7.6i nearly perpendicular to the ab plane, 6.2 + 24i along b and 13 + 15i at 4° from a. Depending on the polarisation, the reflectance runs from 30 to 53%, a contrast of 23 points.", "The absorption of a small sphere of it in water has no strong, clear peak between 0.5 and 5 eV, but rises to 50 μm² per μm³ by 5 eV. The sphere's plasmon needs ε₁ near −3.5 and a small ε₂.", "From 3.25 eV to 4.61 eV, ε₁ is negative for one polarisation and positive for another, and that is the widest of several such stretches. But to count as hyperbolic it has to be larger in size than ε₂ in both, and no such range is 0.05 eV wide. Within that stretch it comes nearest at 3.92 eV, where ε is −2.8 + 8.5i along b and 4.3 + 6.3i nearly perpendicular to the ab plane.", "The remaining notes are on the crystal's structure and ground state.", "Another structure of this formula, one from OQMD in space group P4/nmm, lies 43 meV per atom below the crystal."]}, "run_times": {"this_property": ["r²SCAN single point with independent-particle optics (5 atoms, 567 k-points, 87 bands, k·p interpolation between the k-points): 54 s on 4 vCPUs (AMD EPYC)."]}}